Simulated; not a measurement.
{"film": "amorphous In–Mg oxide (In:Mg = 5:1)", "defect": "an oxygen vacancy", "series": "Oxygen vacancies in amorphous In–Mg oxide (In:Mg = 5:1), from site to site", "method": "Plane-wave PAW DFT in our DFT code, at the one k-point (¼, ¼, ¼) and at the film's own fixed lattice. r²SCAN found the structures, with the middle of a smooth cutoff at 330 eV in the searches and then at 540 eV. HSE06, DD-PBE0 and HISS are single points at those structures, at 510 eV. DD-PBE0 has 1/ε∞ = 0.254 of exact exchange, by the film's calculated ε∞, and HISS is a double range-separated hybrid. An even number of electrons was relaxed without spin, and then tested for a lower magnetic state in r²SCAN, but in the hybrids only at saddles with a narrow gap. \"HSE06, relaxed\" is no single point, but has each structure converged again in HSE06. At each charge DFT relaxed starting structures about the site, and for a full shell that stayed there a learned potential proposed more. The lowest form at the site was taken, which needn't be the lowest in the cell. Where hops were searched, it then settled, step by step, into any lower minimum that it reaches with its electrons kept, either over less than 0.2 eV or, if that minimum is no hop away, by a way no higher than its lowest hop. Values are for the settled form unless they say otherwise. A vacancy lies at that O site of the perfect film which is left over when all O are matched to those by the least movement, so it can move while trapped electrons stay on some of the same metals. An ionised one often settles at another site, and its main level then includes that move. Annealing, which wasn't done, would let an ionised one find lower sites and the glass close up further about it, and so raise its levels. Where no other start held two electrons, some moved metals or an O by 1 to 3 Å to make room for them, and how fast such a form arises is unknown. A formation energy has the Fermi level at the conduction edge, counts O from ½O₂ and H from ½H₂ at rest, and has Kumagai and Oba's correction for a charge's images. A level (q/q′) is the Fermi level at which those charges tie. Levels are counted from the same method's conduction edge in the perfect cell, with its atoms at rest, so a negative one is in the gap and a positive one in the band. That edge is at Γ, from a 2×2×2 mesh. Electrons that spread over more than a quarter of the atoms are the band's, and give no value. Atoms' shares and charges, lengths and harmonic wavenumbers are r²SCAN's. A free energy adds the ideal gas and three modes for each atom that comes or goes, and no other change in the film's vibrations or edges. To see whether the glass itself had relaxed, each full shell's form was undone, with any missing O put back in the best of up to 25 holes. A form one hop away wasn't, and may include such a gain. It's the end of one of the lowest few hops, and others may end lower. A metal counts as bonded to O and to H within 2.65 and 2.45 Å for In and 2.65 and 2.45 Å for Mg. A bond to O is broken or made if it passes that by 0.15 Å on both sides. Coordinates are in Å from the O, the vacant site, the H or the middle of two H.", "film's_making": "The film is modelled by 6 cubic and periodic cells of 145 atoms, with no surface and no hydrogen of their own. They're fully oxidised (In at +3, Mg at +2), so no cation dopes them, and they have no carriers. A learned potential cooled each from a melt, at 30 K/ps from 1,900 to 700 K, at no pressure. Its cations began mixed at random, and cells so small can't show whether they would separate. 2 more of this film's cells were dropped for beginning to crystallise. r²SCAN relaxed the cells to zero pressure, though a cube keeps a shear stress, mostly of 1 to 2 GPa, and aged them: it put a vacancy (neutral, and +2) or a proton at each O, or a hydride beside each metal atom, relaxed, undid that and relaxed again, and kept forms that were over 0.04 eV lower with no O–O or metal–metal bond. A wider search can still find lower ones. A sputtered or ALD film isn't made so, and its structure may differ.", "known_errors": "A random sample of defects was repeated, across some tens of amorphous oxides of In or Sn with various other cations. At the same structures, 34 r²SCAN levels differed in VASP by 0.03 eV, and 70 formation energies by 0.05 (root mean squares; 2 and 4% of the gap). From each method's conduction edge, 136 levels lay on average 0.53 eV higher in r²SCAN than in the RPA with G₀W₀'s edge, and 0.38 higher in HSE06 (20 and 14% of G₀W₀'s gap). DD-PBE0's and HISS's differed from the RPA's by 2 and 4% of it (root mean squares), though their gaps are 19 and 23% wider. None of those was a one-electron level, or that of a hydroxyl's own search. The following tests are of the same methods in amorphous In–Ga–Zn oxides, and not in this film. At 34 sites r²SCAN's search was repeated with twice the effort and another seed. Of their 60 forms, 49 kept their energy within 0.05 eV. Seven came out lower, by up to 0.4 eV (about 30% of r²SCAN's gap), and four higher, by up to 0.75. Forms in five compositions were relaxed again in cells eight times as large, in r²SCAN at the lower cutoff and with no new search. Some bare vacancies then gave their electrons to the band, and fell by 0.4 to 1.5 eV (30% of r²SCAN's gap or more), so the small cell can hold forms that a film wouldn't. They were all three neutral ones whose filled level lay within 0.3 eV of the conduction edge, three of 13 from there to 0.7, and seven of nine at +1 within 0.6, but none of 13 deeper forms. With electrons kept at the defect, 39 levels moved by 0.05 eV (root mean square; 4% of that gap), and 81 formation energies by 0.06, but 20 others, in which more than five atoms move over 0.5 Å, by 0.18 (15%). Where the ionised vacancy barely stays at its site, how far it settles depends on the search. ", "lab_check": "Nothing that this method gives for defects in this film has been checked against measurements. Against six measured amorphous oxides with Sn or Mg, HSE06's gaps were on average 31% too narrow, and HISS's and DD-PBE0's 12 and 15% off (root mean squares). What follows is of the same method in oxides of In, Ga and Zn alone. We found no measured thermodynamic level or formation energy of this defect in an amorphous film, so those and their trends with composition are unchecked. In crystalline ZnO, each method makes the vacancy deep, with no stable +1 charge, as is observed. Its filled level's depth there was 32% (1.0 eV) less than its absorption peak's energy in HSE06, which misses our bar of 0.8 eV, and 9 to 11% less in DD-PBE0 and HISS. With no bar set, 53 neutral vacancies' filled levels in amorphous InGaZnO₄ were compared with the mean optical depths of states in two sorts of transistor, which were put down to vacancies only by comparison with DFT. On average HSE06's were 17 and 31% too shallow, DD-PBE0's 36 and 13% too deep, and HISS's within 15%. HSE06's gap of amorphous InGaZnO₄ is 21% under measured ones, and DD-PBE0's and HISS's are 8 to 9% over.", "cell": {"atoms": "In50 Mg10 O85", "side_Å": 12.41, "film's_density_g/cm³": 6.47}, "site": "cell 1, site 78 (In4), an O that was chosen at random, apart from its cell's others, but its defect then led to a lower form of the cell, in which it needn't be a typical one", "that_O_in_the_perfect_film": {"its_metals_(and_how_many_O_each_has)": "In at 2.06 Å (4 O), In at 2.18 Å (7 O), In at 2.25 Å (6 O), In at 2.33 Å (5 O)", "Bader_charge_e": -1.27, "electron's_potential_energy_over_the_mean_at_O_eV": -0.33, "atoms_within_3.5_Å_xyz": "O 0.00 0.00 0.00; In -1.36 1.54 -0.06; In 1.17 -0.23 -1.83; In 1.58 0.87 1.34; In -0.88 -2.12 -0.44; O 1.12 -2.20 -0.95; O 1.92 1.71 -0.75; O -1.99 -1.55 1.18; O -0.77 -0.80 -2.91; O 0.23 0.45 3.08; O -2.82 0.67 -1.20; O 0.66 2.74 1.51; O 2.27 -1.00 2.05; O -0.70 3.02 -1.32"}, "cell's_gap_eV": {"r²SCAN": 1.2, "HSE06": 2.11, "DD-PBE0": 2.83, "HISS": 2.98, "HSE06, relaxed": 2.17}, "calculated_static_permittivity_in_the_correction": 14.6, "charges": [{"charge": "+2", "starting_structures": "27, of which 1 went to another place or bonding", "has_settled_at_another_O_site": {"its_metals_(and_how_many_O_each_has)": "In at 2.08 Å (6 O), In at 2.14 Å (5 O), In at 2.28 Å (6 O), In at 2.34 Å (7 O)", "Bader_charge_e": -1.31, "electron's_potential_energy_over_the_mean_at_O_eV": -0.11}, "from_the_chosen_site_Å": 2.68, "film's_change": {"furthest_move": "O by 1.74 Å", "move_over_0.5_Å": "4 O and 1 In", "bonds_broken": "3 In–O", "bonds_made": "3 In–O"}, "atoms_within_3.5_Å_xyz": "O -1.25 -1.08 0.54; In 2.15 -0.34 -0.28; In -0.20 -0.60 2.27; O -0.42 1.44 1.95; In -0.80 -2.09 -1.24; O 1.62 0.81 -1.94; In -1.18 2.36 0.27; O 1.90 -0.58 1.90; O 1.38 -2.19 -0.94; O -2.63 1.20 -0.53; Mg -0.31 1.10 -2.82; O -0.68 -0.83 -2.87; O -0.20 2.80 -1.53; In -3.21 -0.40 0.72; O 3.04 1.57 0.32", "formation_energy_eV": {"r²SCAN": 2.1, "HSE06": 2.0, "DD-PBE0": 2.66, "HISS": 2.87, "HSE06, relaxed": 2.03}, "of_which_the_images'_correction_in_r²SCAN_eV": 0.28, "a_lower_form_one_hop_away": {"hop": "the vacancy moves", "barrier_in_r²SCAN_eV": 0.42, "formation_energy_eV": {"r²SCAN": 1.97, "HSE06": 1.96, "DD-PBE0": 2.61, "HISS": 2.91, "HSE06, relaxed": 2.0}}, "formation_energy_at_the_chosen_site,_before_it_settles_eV": {"r²SCAN": 2.14, "HSE06": 2.06, "DD-PBE0": 2.72, "HISS": 2.96, "HSE06, relaxed": 2.13}, "to_add_for_a_free_energy_eV": {"for its O, against 0.2 bar of O₂": {"100 °C": -0.39}}}, {"charge": "+1", "starting_structures": "1, of which 1 gave electrons to the conduction band"}, {"charge": "0", "starting_structures": "53, of which 44 gave electrons to the conduction band and 9 went to another place or bonding"}], "level_(+2/0)_from_the_conduction_edge_eV": "None was found: in r²SCAN no starting structure in the lower cell held further electrons at the defect while that stayed at its site, so there it's a shallow donor.", "notes": ["Adding this defect and undoing it lowered the cell by 0.20 eV in r²SCAN, so the search began again from the lower cell, in which the chosen O may have moved, and all values are counted from that."], "note_on_the_runs": "A run of rough relaxations has up to four, with the time of all and the steps of the longest.", "run_times": ["rough r²SCAN relaxations of a search, in our DFT code, 69 runs (144 to 145 atoms): 53 to 1,744 s each on 4 vCPUs (AMD EPYC, Intel Xeon).", "relaxations with a learned potential, and not DFT, 2 runs (144 atoms): 5 to 7 s each on one shared H100.", "r²SCAN relaxation and single point, in our DFT code, 4 runs (144 to 145 atoms): 143 to 652 s each on 8 vCPUs (AMD EPYC, Intel Xeon).", "single points in HSE06, DD-PBE0, HISS, with the search for lower states, in our DFT code, 3 runs (144 to 145 atoms): 35 to 50 s each on one H100.", "HSE06 relaxation and single point, in our DFT code, 3 runs (144 to 145 atoms): 19 to 22 s each on one H100.", "the molecule O₂ in each method, in our DFT code (2 atoms): 59 s on one H200.", "r²SCAN force constants by finite differences, in our DFT code (145 atoms): 442 s on 8 vCPUs (Intel Xeon).", "single points in r²SCAN, HSE06, DD-PBE0, HISS, with the search for lower states, in our DFT code (145 atoms): 100 s on one H100.", "single points in HSE06, with the search for lower states, in our DFT code (145 atoms): 34 s on one H100."]}